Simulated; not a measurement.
{"formula": "AgNO3", "space_group": "R3c", "property": "point defect", "of": {"defect": "O vacancy"}, "method": {"name": "DD-RSH-CAM supercell at one k-point, with the atoms held where r²SCAN left them after a search in PBEsol, and corrected for its size", "program": "VASP 6.6.1, with our DFT code for the band gap and the permittivities, and pydefect 0.10.1 for the correction", "known_error": "Seven anion vacancies' levels were 0.2 eV from measured ones on average."}, "notes": ["Charges from +2 to 0 were calculated, in a supercell of 60 atoms whose images lie 9.6 Å apart. There, at one mean-value k-point, away from Γ, VASP relaxed four defect structures with PBEsol, and then, with r²SCAN, the best at each charge that the defect held. A relaxation stops, often at its first step in the second functional, once it is predicted to gain under 4 meV more in the first or 8 meV in the second, and that gain is counted. One that runs out of steps may have up to 50 meV left. The size correction (after Kumagai and Oba) uses a static permittivity of 7.4 to 7.5 by axis.", "In our tests on nine oxides of Zn, Cd or main-group metals, DD-RSH-CAM's gap was always wider than the measured one, by 0.7 eV on average. So this gap may be too wide, and levels may lie nearer one edge or both than is given.", "The remaining notes are on the crystal's structure and ground state.", "r²SCAN puts Cu's and Ag's filled d levels too high, so such a compound's gap is typically 0.8 to 1.5 eV too narrow, and can close."], "caution": "Some of these results are doubtful; see the notes after them.", "values": {"host_band_gap_eV": 5.91, "stable_charges": [0], "further_charges_may_be_stable": true, "transition_levels": []}, "structure": {"cell": {"a": 5.155, "c": 16.388}, "sites": [["Ag", "6a", 0, 0, 0], ["N", "6a", 0, 0, 0.2246], ["O", "18b", 0.1263, 0.3981, 0.3907]], "relaxed_in": "r²SCAN", "starting_structure": "a calculated one from the Materials Project"}, "ground_state": {"method": "r²SCAN", "program": "our DFT code", "energy_above_hull_meV_per_atom": 0, "magnetic_order": "none"}, "notes_on_the_results": {"notes": ["VASP then ran DD-RSH-CAM on one of the defect's structures and on the perfect cell, with the atoms held. Those are the states that were stable in r²SCAN or might become so, and the hybrid hasn't tested any other charge. The valence-band top is the perfect cell's highest level, moved by r²SCAN's step from its k-point to the true top, and the gap of 5.9 eV is DD-RSH-CAM's by our DFT code. DD-RSH-CAM's share of exact exchange falls from 100% at short range to 29% at long range, which is the inverse of the crystal's electronic permittivity, and is half way between at 0.3 Å.", "The defect is neutral at every Fermi level, with no level found in the gap. No positive state was found to be stable in the gap. No negative state was found to be stable in the gap.", "Counting from the valence-band top, the study from r²SCAN's energies, in HSE06's gap of 3.6 eV, has no level in the gap.", "At a charge of 0, its nearest N (at first 1.26 Å away) moves about 0.2 Å inwards.", "At a charge of 0, DD-RSH-CAM leaves a force of 2.2 eV/Å, net of any in the perfect cell, on an atom, so that state might gain up to some tenths of an eV by relaxing.", "No run was made at a negative charge, since the search stops where PBEsol shows no level of the defect's own for more electrons, so such a state isn't ruled out.", "Another form of this crystal is 4 meV per atom lower, so this one may be unstable to a distortion that this supercell can't hold."]}, "run_times": {"this_property": ["Our DFT code, r²SCAN DFPT permittivity and Born charges with their ground state (10 atoms, 128 k-points, further k-points of its own for the field's response): 12 s on 4 vCPUs (AMD EPYC 9R14).", "Our DFT code, RPA@r²SCAN dielectric matrix at one q-point with its ground state (10 atoms, 4 k-points, 1,128 empty bands, 150 eV screening cutoff): 6 s on 16 vCPUs (AMD EPYC).", "Our DFT code, DD-RSH-CAM single point (10 atoms, 108 k-points): 26 s on 16 vCPUs (Intel Xeon).", "Our DFT code, DD-RSH-CAM's screened stand-in single point with band energies (10 atoms, 108 k-points, bands at 1 k-point): 24 s on 16 vCPUs (AMD EPYC).", "Our DFT code, r²SCAN single point (10 atoms, 108 k-points): 4 s on 4 vCPUs (AMD EPYC).", "Our DFT code, HSE06 single point with band energies (10 atoms, 108 k-points, bands at 1 k-point): 16 s on 16 vCPUs (AMD EPYC).", "Our DFT code, r²SCAN single point with band energies (10 atoms, 196 k-points, bands at 4 k-points): 11 s on 4 vCPUs (Intel Xeon).", "Our DFT code, r²SCAN DFPT Γ-point phonons, permittivity and Born charges with their ground state (10 atoms, 128 k-points, further k-points of its own for the field's response): 27 s on 4 vCPUs (AMD EPYC 9R45).", "pydefect, finite-size charge corrections, 3 runs: 2 s each on 4 vCPUs (Intel Xeon), summing to 6 s.", "Its runs, timed or not, include those on the perfect crystal, and the semilocal search for the defect's structures."]}}